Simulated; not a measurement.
{"formula": "Bi2Ge2O7", "space_group": "C2/m", "property": "infrared spectrum", "method": {"name": "r²SCAN, from the harmonic vibrations at Γ and the Born charges", "program": "dft", "known_error": "In our tests of r²SCAN on 200 measured infrared and Raman lines of 41 crystals, half of the frequencies were within 1.6% and nine in ten within 7%, soft ones worst, but no intensity was compared with a measurement."}, "notes": ["By symmetry, the optical modes are 8Ag + 7Bg, seen in Raman spectra alone; and 6Au + 9Bu, seen in infrared spectra alone.", "Only a few kinds of bond are examined in naming a mode's motion, so it may also stretch others.", "The lines are at their harmonic, transverse frequencies. Stability away from Γ wasn't calculated. Intensities are areas, averaged over directions and for a mole of the formula as it's written. A relative one has the largest as 100, and is null where symmetry forbids the line. Brackets give the direction of the field that is absorbed. Only the main shares of the kinetic energy are given.", "The values leave out spin–orbit coupling.", "The remaining notes are on the crystal's structure and ground state.", "With spin–orbit coupling a gap in r²SCAN is usually too narrow, so it needn't be nearer the real one than the gap without."], "caution": "The crystal's structure or ground state is in some doubt; see the notes after the results.", "values": {"infrared_active_lines": 15, "strongest_line_cm-1": 663, "its_intensity_km_per_mol": 2284, "total_intensity_km_per_mol": 10379, "highest_polar_longitudinal_frequency_cm-1": 946, "lines": [{"frequency_cm-1": 65, "symmetry": "Bu (⊥ b)", "relative_intensity": 4, "raman_active": false, "kinetic_energy": "O 81%", "motion": "bends Ge₂O₇ groups"}, {"frequency_cm-1": 66, "symmetry": "Bg", "relative_intensity": null, "raman_active": true, "kinetic_energy": "Bi 98%"}, {"frequency_cm-1": 88, "symmetry": "Au (∥ b)", "relative_intensity": 1, "raman_active": false, "kinetic_energy": "O 78%", "motion": "bends Ge₂O₇ groups"}, {"frequency_cm-1": 109, "symmetry": "Bg", "relative_intensity": null, "raman_active": true, "kinetic_energy": "Bi 70%, Ge 24%"}, {"frequency_cm-1": 116, "symmetry": "Bu (⊥ b)", "relative_intensity": 25, "raman_active": false, "kinetic_energy": "Bi 35%, Ge 34%, O 31%", "motion": "shifts Ge₂O₇ groups"}, {"frequency_cm-1": 118, "symmetry": "Ag", "relative_intensity": null, "raman_active": true, "kinetic_energy": "Bi 86%"}, {"frequency_cm-1": 141, "symmetry": "Au (∥ b)", "relative_intensity": 3, "raman_active": false, "kinetic_energy": "O 100%", "motion": "bends Ge₂O₇ groups"}, {"frequency_cm-1": 155, "symmetry": "Bg", "relative_intensity": null, "raman_active": true, "kinetic_energy": "O 46%, Ge 29%, Bi 24%", "motion": "turns Ge₂O₇ groups"}, {"frequency_cm-1": 163, "symmetry": "Ag", "relative_intensity": null, "raman_active": true, "kinetic_energy": "O 73%, Ge 18%", "motion": "turns Ge₂O₇ groups"}, {"frequency_cm-1": 173, "symmetry": "Bu (⊥ b)", "relative_intensity": 26, "raman_active": false, "kinetic_energy": "O 67%, Bi 26%"}, {"frequency_cm-1": 175, "symmetry": "Au (∥ b)", "relative_intensity": 21, "raman_active": false, "kinetic_energy": "O 49%, Ge 28%, Bi 23%", "motion": "stretches Bi–O"}, {"frequency_cm-1": 176, "symmetry": "Bg", "relative_intensity": null, "raman_active": true, "kinetic_energy": "O 92%", "motion": "turns Ge₂O₇ groups"}, {"frequency_cm-1": 262, "symmetry": "Bu (⊥ b)", "relative_intensity": 34, "raman_active": false, "kinetic_energy": "O 71%, Ge 25%", "motion": "bends Ge₂O₇ groups"}, {"frequency_cm-1": 267, "symmetry": "Ag", "relative_intensity": null, "raman_active": true, "kinetic_energy": "O 58%, Ge 39%", "motion": "bends Ge₂O₇ groups"}, {"frequency_cm-1": 287, "symmetry": "Bu (⊥ b)", "relative_intensity": 12, "raman_active": false, "kinetic_energy": "O 57%, Ge 39%", "motion": "bends Ge₂O₇ groups"}, {"frequency_cm-1": 288, "symmetry": "Ag", "relative_intensity": null, "raman_active": true, "kinetic_energy": "Ge 59%, O 41%", "motion": "bends Ge₂O₇ groups"}, {"frequency_cm-1": 331, "symmetry": "Bg", "relative_intensity": null, "raman_active": true, "kinetic_energy": "O 83%", "motion": "bends Ge₂O₇ groups"}, {"frequency_cm-1": 336, "symmetry": "Bu (⊥ b)", "relative_intensity": 51, "raman_active": false, "kinetic_energy": "O 87%", "motion": "bends Ge₂O₇ groups"}, {"frequency_cm-1": 344, "symmetry": "Ag", "relative_intensity": null, "raman_active": true, "kinetic_energy": "O 79%, Ge 21%", "motion": "bends Ge₂O₇ groups"}, {"frequency_cm-1": 349, "symmetry": "Au (∥ b)", "relative_intensity": 46, "raman_active": false, "kinetic_energy": "O 74%, Ge 26%", "motion": "bends Ge₂O₇ groups"}, {"frequency_cm-1": 418, "symmetry": "Ag", "relative_intensity": null, "raman_active": true, "kinetic_energy": "O 62%, Ge 37%", "motion": "bends Ge₂O₇ groups"}, {"frequency_cm-1": 419, "symmetry": "Bg", "relative_intensity": null, "raman_active": true, "kinetic_energy": "O 91%", "motion": "bends Ge₂O₇ groups"}, {"frequency_cm-1": 487, "symmetry": "Au (∥ b)", "relative_intensity": 7, "raman_active": false, "kinetic_energy": "O 99%", "motion": "bends Ge₂O₇ groups"}, {"frequency_cm-1": 663, "symmetry": "Bu (⊥ b)", "relative_intensity": 100, "raman_active": false, "kinetic_energy": "O 82%, Ge 18%", "motion": "stretches Ge–O antisymmetrically"}, {"frequency_cm-1": 692, "symmetry": "Bg", "relative_intensity": null, "raman_active": true, "kinetic_energy": "O 79%, Ge 21%", "motion": "stretches Ge–O antisymmetrically"}, {"frequency_cm-1": 711, "symmetry": "Ag", "relative_intensity": null, "raman_active": true, "kinetic_energy": "O 87%", "motion": "stretches Ge–O antisymmetrically"}, {"frequency_cm-1": 717, "symmetry": "Bu (⊥ b)", "relative_intensity": 41, "raman_active": false, "kinetic_energy": "O 94%", "motion": "stretches Ge–O"}, {"frequency_cm-1": 723, "symmetry": "Au (∥ b)", "relative_intensity": 54, "raman_active": false, "kinetic_energy": "O 83%, Ge 17%", "motion": "stretches Ge–O antisymmetrically"}, {"frequency_cm-1": 790, "symmetry": "Ag", "relative_intensity": null, "raman_active": true, "kinetic_energy": "O 95%", "motion": "stretches Ge–O symmetrically"}, {"frequency_cm-1": 909, "symmetry": "Bu (⊥ b)", "relative_intensity": 28, "raman_active": false, "kinetic_energy": "O 96%", "motion": "stretches Ge–O antisymmetrically"}]}, "structure": {"cell": {"a": 7.324, "b": 9.102, "c": 4.935, "beta": 99.45}, "sites": [["Bi", "4g", 0, 0.2992, 0], ["Ge", "4i", 0.2296, 0, 0.4336], ["O", "2c", 0, 0, 0.5], ["O", "4i", 0.3816, 0, 0.7513], ["O", "8j", 0.2614, 0.1588, 0.2494]], "relaxed_in": "r²SCAN", "starting_structure": "a calculated one, made by putting other elements into a structure from the Materials Project or the Crystallography Open Database and relaxing it with the learned potential PET-OMat"}, "ground_state": {"method": "r²SCAN", "program": "dft", "energy_above_hull_meV_per_atom": 48, "magnetic_order": "none"}, "notes_on_the_results": {"notes": ["The Born charges, as means over directions and each element's atoms, are 4.49 for Bi, 3.83 for Ge and −2.38 for O. A line's dipole needn't follow from the mean Born charges, since their principal values run from 3.61 to 5.58 for Bi and from −4.44 to −1.03 for O.", "The remaining notes are on the crystal's structure and ground state.", "Learned potentials relaxed some other structures of this formula and put them higher, and DFT didn't calculate them, so one may still be lower.", "Without spin–orbit coupling, a wide gap in r²SCAN of an oxide of Bi is typically within about 10% of the measured edge of absorption."]}, "run_times": {"this_property": ["r²SCAN DFPT Γ-point phonons, permittivity and Born charges with their ground state (11 atoms, 96 k-points, further k-points of its own for the field's response): 31 s on 16 vCPUs (AMD EPYC).", "r²SCAN DFPT Γ-point phonons with their ground state (11 atoms, 384 k-points): 53 s on 16 vCPUs (AMD EPYC).", "Together these used 22 vCPU-minutes."]}}